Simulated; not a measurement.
{"formula": "BaZn(SeO4)2", "space_group": "R-3", "property": "lattice thermal conductivity", "of": {"temperature_K": 300}, "method": {"name": "the phonons' Boltzmann equation with three-phonon, four-phonon and isotope scattering, and wave-like tunnelling between branches, on forces from r²SCAN", "program": "The DFT code, phono3py 4.13 and FourPhonon 1.3, with our own scripts for the force constants", "known_error": "In our test of r²SCAN near 300 K on 44 crystals that are bonded in three dimensions, it lay typically 13% above single crystals' measured values and 50% above polycrystals', and one in ten was off by a factor of 2."}, "notes": ["The crystal is taken as perfectly ordered, and any mixing of its elements on one kind of site, as in a solid solution, would usually lower the conductivity, and greatly if their masses differ widely.", "The conductivity is a mean over directions, for the perfect lattice as it is at 0 K, whether or not that survives to this temperature.", "The force constants were fitted to the forces in 118 randomly displaced supercells, with Born charges found by perturbation theory with r²SCAN.", "The strongest bonds set the cubic forces' share, which says little of a loosely held atom.", "The carriers' medians are weighted by the heat that each mode carries, and that of the free path needn't be the product of the other two. These medians follow whichever modes still carry the heat, so more scattering can raise them.", "Branches are counted from the lowest at each wavevector.", "The phonons' mesh has 729 wavevectors, and a listed mode's share of the heat is that of all its equivalent wavevectors together. The modes nearest Γ also stand for the longer waves that the mesh misses, so their shares, and those of the lowest frequencies, depend on the mesh.", "Tunnelling between branches is in the conductivity, and is left out of the shares of the heat and of the medians.", "An element's sites are numbered in the order in which the structure lists them.", "Wavevectors q are in the reciprocal axes of the conventional cell.", "The remaining notes are on the crystal's structure and ground state.", "The gap in r²SCAN is typically 20 to 30% too narrow, by our tests."], "values": {"conductivity_W_per_m_K": 2.0, "conductivity_by_axis_W_per_m_K": {"a": 2.2, "b": 2.2, "c": 1.5}, "isotopically_pure_conductivity_W_per_m_K": 2.0, "conductivity_in_100_nm_grains_W_per_m_K": 1.7, "conductivity_by_axis_within_one_100_nm_grain_W_per_m_K": {"a": 1.9, "b": 1.9, "c": 1.3}, "frequency_below_which_heat_is_carried_in_100_nm_grains_cm-1": {"50%": 62, "90%": 168}, "percent_of_heat_by_the_lowest_three_branches_in_100_nm_grains": 59, "lattice_thermal_diffusivity_mm2_per_s": 0.88, "isochoric_heat_capacity_MJ_per_m3_K": 2.25, "heat_carriers": {"median_free_path_nm": 10, "median_speed_km_per_s": 2.1, "median_lifetime_ps": 4.1, "percent_of_heat_capacity_that_carries_half_the_heat": 1.3}, "frequency_below_which_heat_is_carried_cm-1": {"50%": 50, "90%": 157}, "percent_of_heat_by_frequency_cm-1": {"0 to 25": 19, "25 to 50": 31, "50 to 75": 16, "75 to 100": 11, "100 to 125": 7, "125 to 150": 5, "150 to 175": 4, "175 to 200": 2, "200 to 225": 0, "over 225": 5}, "percent_of_heat_by_branch": {"1": 21, "2": 21, "3": 23, "4": 6, "5": 5, "6": 5, "7 to 36": 19}, "modes_that_carry_the_most_heat": [{"branch": 3, "at": "q = (1/9, 0, 0)", "equivalent_wavevectors": 6, "frequency_cm-1": 40, "speed_km_per_s": 4.6, "lifetime_ps": 8.7, "percent_of_heat": 4.7}, {"branch": 3, "at": "q = (0, 1/9, 1/3)", "equivalent_wavevectors": 6, "frequency_cm-1": 42, "speed_km_per_s": 4.1, "lifetime_ps": 12, "percent_of_heat": 4.1}, {"branch": 2, "at": "q = (1/9, 0, 0)", "equivalent_wavevectors": 6, "frequency_cm-1": 23, "speed_km_per_s": 2.8, "lifetime_ps": 17, "percent_of_heat": 3.3}, {"branch": 2, "at": "q = (1/9, 0, 1/3)", "equivalent_wavevectors": 6, "frequency_cm-1": 22, "speed_km_per_s": 2.3, "lifetime_ps": 29, "percent_of_heat": 3.1}, {"branch": 1, "at": "q = (1/9, 0, 0)", "equivalent_wavevectors": 6, "frequency_cm-1": 21, "speed_km_per_s": 2.6, "lifetime_ps": 17, "percent_of_heat": 2.9}, {"branch": 1, "at": "q = (1/9, 0, 1/3)", "equivalent_wavevectors": 6, "frequency_cm-1": 20, "speed_km_per_s": 2.0, "lifetime_ps": 34, "percent_of_heat": 2.8}, {"branch": 3, "at": "q = (0, 0, 1/3)", "equivalent_wavevectors": 2, "frequency_cm-1": 18, "speed_km_per_s": 3.6, "lifetime_ps": 45, "percent_of_heat": 2.6}, {"branch": 3, "at": "q = (1/9, 0, 1/3)", "equivalent_wavevectors": 6, "frequency_cm-1": 47, "speed_km_per_s": 4.5, "lifetime_ps": 4.6, "percent_of_heat": 2.0}], "heat_capacity_weighted_anharmonic_linewidth_percent_of_frequency": 3.3, "cubic_forces_at_classical_thermal_displacements_percent_of_harmonic": 15, "four_phonon_percent_of_heat_carrying_phonons_scattering": 10, "tunnelling_percent_of_conductivity": 16}, "structure": {"cell": {"a": 5.031, "c": 22.607}, "sites": [["Ba", "3a", 0, 0, 0], ["Zn", "3b", 0, 0, 0.5], ["Se", "6c", 0, 0, 0.2415], ["O", "6c", 0, 0, 0.3146], ["O", "18f", 0.013, 0.3567, 0.8882]], "relaxed_in": "r²SCAN", "starting_structure": "a calculated one from the Alexandria database"}, "ground_state": {"method": "r²SCAN", "program": "dft", "energy_above_hull_meV_per_atom": 23, "magnetic_order": "none"}, "notes_on_the_results": {"notes": ["The conductivity would be 10% higher without four-phonon scattering, and 1% higher in the relaxation-time approximation.", "Our own correction for the longest sound waves, which phono3py's mesh samples poorly, gives 10% of the conductivity.", "The grains' walls are taken to scatter every phonon. The conductivity in grains includes 0.31 W/(m K) of tunnelling, which was calculated again with the walls' scattering added to the modes' widths. The values by axis within one grain include tunnelling.", "Tunnelling isn't calculated again for the mean values without four-phonon scattering and with one isotope of each element, but is held at 0.31 W/(m K).", "By the fitted force constants, the lowest optical mode at Γ is 86 cm⁻¹, moving the atoms mostly perpendicular to c, with 63% of its kinetic energy on Ba, 17% on O (16% on O2) and 12% on Zn; and the lowest mode of the waves that double the cell, at q = (0, 1/2, 1), is 49 cm⁻¹, moving the atoms mostly along c, with 66% of its kinetic energy on Ba, 14% on Se and 13% on O. A mode can be low because its atoms are heavy, so these shares needn't show which atom is held most loosely.", "A separate calculation of its harmonic spectrum, by frozen waves, found no imaginary mode at its own wavevectors."]}, "run_times": {"this_property": ["Drawing of randomly displaced supercells: 1 s on 4 vCPUs (AMD EPYC).", "r²SCAN single point, 82 runs: from 11 s (36 atoms, 2×2×2 k-mesh) to 26 s (48 atoms, 2×2×2 k-mesh) on 4 vCPUs (AMD EPYC), summing to 24 min.", "r²SCAN single point, 40 runs (60 atoms): from 5 s (6 k-points) to 13 s (2×2×2 k-mesh) on 16 vCPUs (AMD EPYC), summing to 6.1 min.", "r²SCAN DFPT permittivity and Born charges with their ground state (12 atoms, 64 k-points, further k-points of its own for the field's response): 12 s on 16 vCPUs (AMD EPYC).", "phono3py and FourPhonon, phonon Boltzmann transport with three-phonon scattering and randomly sampled four-phonon processes, after a fit of force constants to given forces (12 atoms, 729 three-phonon q-points): 4.8 min on 16 vCPUs (AMD EPYC).", "Together these used 4.6 vCPU-hours."]}}